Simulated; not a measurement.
{"formula": "RbK2SbBr8", "space_group": "P-1", "property": "electric field gradients and quadrupole couplings", "method": {"name": "r²SCAN+rVV10", "program": "dft", "known_error": "In our tests on 74 crystals, 83 quadrupole couplings of various elements lay typically 10% from the measured ones, and within 25% four times in five, though small ones can be far off."}, "notes": ["The gradients are for atoms at rest. Vzz is the tensor's principal value of largest size. A coupling is the size of eQVzz/h, for the isotope's tabulated quadrupole moment Q (Stone, IAEA, INDC(NDS)-0833, 2021). A site's number counts its element's sites in the structure's order.", "Spin–orbit coupling is left out, which can move the gradients at and beside Sb. In our tests it moved some heavy elements' by next to nothing, and Bi's in Bi₂Se₃ by over half."], "caution": "Some of these results are doubtful; see the notes after them.", "values": {"sites": {"Rb": {"Vzz_1e21_V_per_m2": -3.36, "asymmetry": 0.91, "isotope": "87Rb", "quadrupole_coupling_size_MHz": 10.8, "highest_NQR_line_MHz": 6.13}, "K": {"Vzz_1e21_V_per_m2": -1.5, "asymmetry": 0.75, "isotope": "39K", "quadrupole_coupling_size_MHz": 2.19, "highest_NQR_line_MHz": 1.19}, "Sb": {"Vzz_1e21_V_per_m2": -6.8, "asymmetry": 0.99, "isotope": "121Sb", "quadrupole_coupling_size_MHz": 89.2, "highest_NQR_line_MHz": 23.6}, "Br1": {"Vzz_1e21_V_per_m2": 46.4, "asymmetry": 0.09, "Vzz_axis": "towards a neighbouring Sb", "isotope": "79Br", "quadrupole_coupling_size_MHz": 346, "highest_NQR_line_MHz": 173}, "Br2": {"Vzz_1e21_V_per_m2": 42.3, "asymmetry": 0.02, "Vzz_axis": "towards a neighbouring Sb", "isotope": "79Br", "quadrupole_coupling_size_MHz": 316, "highest_NQR_line_MHz": 158}, "Br3": {"Vzz_1e21_V_per_m2": 14.8, "asymmetry": 0.11, "Vzz_axis": "towards a neighbouring Br", "isotope": "79Br", "quadrupole_coupling_size_MHz": 110, "highest_NQR_line_MHz": 55.2}, "Br4": {"Vzz_1e21_V_per_m2": 58.1, "asymmetry": 0.05, "Vzz_axis": "towards a neighbouring Sb", "isotope": "79Br", "quadrupole_coupling_size_MHz": 433, "highest_NQR_line_MHz": 217}}}, "structure": {"cell": {"a": 6.269, "b": 7.271, "c": 9.909, "alpha": 86.08, "beta": 83.99, "gamma": 67.07}, "sites": [["Rb", "1a", 0, 0, 0], ["K", "2i", 0.1717, 0.4466, 0.2396], ["Sb", "1b", 0, 0, 0.5], ["Br", "2i", 0.2134, 0.2305, 0.5433], ["Br", "2i", 0.2553, 0.722, 0.6707], ["Br", "2i", 0.3075, 0.3106, 0.9365], ["Br", "2i", 0.2966, 0.8526, 0.2934]], "relaxed_in": "r²SCAN+rVV10", "starting_structure": "a calculated one from the Alexandria database"}, "ground_state": {"method": "r²SCAN+rVV10", "program": "dft", "energy_above_hull_meV_per_atom": 74, "magnetic_order": "none"}, "notes_on_the_results": {"notes": ["By Löwdin's projections, Br1's p orbital along the axis of Vzz holds 1.50 electrons, and the two across it 1.94 each on average; Br2's p orbital along the axis of Vzz holds 1.54 electrons, and the two across it 1.95 each on average; Br4's p orbital along the axis of Vzz holds 1.41 electrons, and the two across it 1.94 each on average. These counts move charge from anions to cations, so they compare only between sites with like neighbours, and to about 0.03 electron. In our tests such counts followed large changes of a gradient, but not always those of about 10%.", "Where the asymmetry is near 1, Vzz's sign and axis say little.", "The remaining notes are on the crystal's structure and ground state.", "At its size, the gap in r²SCAN+rVV10 is typically 20 to 40% too narrow, by our tests, and can be under half the real one."]}, "run_times": {"this_property": ["r²SCAN+rVV10 single point with electric field gradients (12 atoms, 105 k-points): 11 s on 16 vCPUs (AMD EPYC).", "r²SCAN+rVV10 single point (12 atoms, 105 k-points): 20 s on 16 vCPUs (Intel Xeon).", "Together these used 8.3 vCPU-minutes."]}}